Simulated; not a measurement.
{"formula": "La2MgIr4Sn3", "space_group": "P-4m2", "property": "plasma frequency and Fermi velocity", "method": {"name": "r²SCAN", "program": "The DFT code and BoltzTraP2 26.3.1", "known_error": "In our tests on 28 metals, its plasma frequencies missed the measured ones by 13% in the median and were mostly too high, most of all in the magnets Fe and FeSn, at 1.7 and 2.6 times the measured."}, "notes": ["BoltzTraP2 interpolated the bands from 105 irreducible k-points. The sums over the Fermi surface are at 300 K, without spin–orbit coupling. The plasma frequency is Drude's, unscreened. All electrons are taken to have one mean free path λ, which isn't calculated. Correlations that make electrons heavier are left out."], "structure": {"cell": {"a": 4.376, "c": 11.255}, "sites": [["La", "2g", 0, 0.5, 0.2507], ["Mg", "1a", 0, 0, 0], ["Ir", "1c", 0.5, 0.5, 0.5], ["Ir", "1d", 0, 0, 0.5], ["Ir", "2g", 0, 0.5, 0.8611], ["Sn", "1b", 0.5, 0.5, 0], ["Sn", "2g", 0, 0.5, 0.6284]], "relaxed_in": "r²SCAN", "starting_structure": "a calculated one from the Alexandria database"}, "values": {"plasma_frequency_eV": 3.44, "rms_fermi_velocity_1e5_m_per_s": 4.15, "resistivity_times_mean_free_path_1e-16_ohm_m2": 18.6, "lowest_plasma_frequency_eV": 3.01, "highest_plasma_frequency_eV": 3.63, "resistivity_times_mean_free_path_along_best_axis_1e-16_ohm_m2": 16.9, "resistivity_times_mean_free_path_along_worst_axis_1e-16_ohm_m2": 23.3}, "ground_state": {"method": "r²SCAN", "program": "dft", "energy_above_hull_meV_per_atom": 37, "magnetic_order": "none"}, "notes_on_the_results": {"notes": ["The plasma frequency is 3.63 eV in the ab plane and 3.01 along c, with a root mean square of 3.44. On their own k-mesh, these sums have 0.57 states per eV and atom at the Fermi level.", "The resistivity times λ is 16.9 × 10⁻¹⁶ Ω m² in the ab plane and 23.3 along c, with a harmonic mean of 18.6."]}, "run_times": {"this_property": ["r²SCAN single point with band energies (10 atoms, 196 k-points, bands at 45 k-points): 25 s on 4 vCPUs (AMD EPYC).", "r²SCAN single point with band energies, 2 runs (10 atoms, 196 k-points): 14 s (bands at 105 k-points) and 33 s (bands at 320 k-points) on 16 vCPUs (AMD EPYC).", "BoltzTraP2, band interpolation and Boltzmann transport, 2 runs (10 atoms, 7 bands): 4 s (45 irreducible k-points) and 4 s (105 irreducible k-points) on 4 vCPUs (AMD EPYC).", "Together these used 15 vCPU-minutes."]}}